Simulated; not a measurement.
{"subject": "Segregation of Cl to the coincidence interface of Cu(111) with Ta-terminated WC-type TaN(0001)", "series": ["Guests at the coincidence interface of Cu(111) with Ta-terminated WC-type TaN(0001), in which the guest changes", "Cl at the interfaces of Cu (fcc), in which the other material or the faces that meet changes"], "method": "Plane-wave PAW r²SCAN in our DFT code, at a cutoff of 510 eV, with no spin–orbit coupling, zero-point energy or entropy. The periodic cell has 147 sites and one guest for every 0.66 nm² of the interface, 8.8 Å from its images. Its size is fixed, and its second interface, whose atoms are held, is 14.7 Å away across the Cu. The learned potential PET-MAD proposed forms at the interface from 48 starts. r²SCAN relaxed 6 of those forms, mostly the likeliest to be lowest. The perfect crystal, in a cell of 108 sites, was searched likewise. The starts had the guest both on sites and in holes, and an atom that it replaces goes to the perfect crystal. A guest beside a vacancy wasn't tried, and a large one may lie lower there. Nor was it tried on the sites of the TaN or inside that, where it may lie lower. Relaxations ran to 0.015 eV/Å, looser than the program's default, on 6 k-points with a Gaussian smearing of 0.25 eV. Each energy is a single point on 33 k-points, at a smearing of 0.15 eV, with a search for lower electronic states, extrapolated to no smearing. In those the program solves a few k-points and interpolates to the rest, which isn't its default, and the search's trials take a coarser mesh. The other cells' meshes are about as dense. The other methods are such single points on r²SCAN's lowest structures, scaled to their own volume of Cu: PBEsol (480 eV, lengths × 0.9964) and RPBE (480 eV, lengths × 1.0269). Neighbours are an element's atoms up to 1.25 times as far as its nearest. A segregation energy is a form's energy less that of the guest's lowest form in the perfect crystal, so a negative one means that the interface binds it. Whether the guest would dissolve or precipitate isn't tested.", "known_errors": "In our tests on 6 cases at interfaces, twice the area moved the lowest segregation energy by 0.04 eV on average (8% of the mean size, and at most 0.11 eV), and the change in the work of separation by 0.07 eV on average (8% of the mean size, and at most 0.18 eV). Harder searches on other potentials found a form over 0.05 eV lower, in the bulk or at the interface, in none of 20 random cases, and on the faces in 4 of 20. None of those tests had a compound wire or SiO2. ", "lab_check": "Too few measurements could be compared to pass or fail our segregation energies at interfaces. Against the only one, a loosely measured enthalpy at Al's interface with Al₂O₃, r²SCAN bound the guest too weakly, by 57% of the measured size.", "clean_interface": {"method": "r²SCAN", "surface_cells_of_wire_and_partner": [4, 3], "angle_between_their_shortest_lattice_vectors_deg": 30.0, "wire_strain_percent": 0, "partner_principal_strains_percent": [-0.6, -0.6], "wire_thickness_A": 14.7, "partner_thickness_A": 11.0, "wire_atoms_in_a_full_layer": 12, "wire_atoms_added_at_the_interface": 0, "wires_outer_layers": [{"atoms": 12, "spacing_from_the_partners_first_layer_A": 2.31}], "pairs_across_the_interface": {"Cu-N": {"shortest_A": 3.84}, "Cu-Ta": {"shortest_A": 2.54, "within_3.62_A": {"pairs_per_nm2": 54.2, "mean_A": 2.9}}}, "work_of_separation_J_m2": 3.86, "work_of_parting_one_layer_within_the_wire_J_m2": 3.1, "found_by": "learned potentials' searches over translations and the number of the wire's atoms, with the lowest forms relaxed in r²SCAN. The orientation and termination were chosen, and the interface was kept sharp."}, "in_the_perfect_crystal": [{"form": "in place of Cu", "r²SCAN": {"site_without_the_guest": {"neighbours": "12 Cu at a mean 2.53 Å", "Voronoi_volume_A3": 11.4}, "guest_to_neighbours_A": {"Cu": [2.61, 2.61, 2.61, 2.61, 2.61, 2.61, 2.61, 2.61, 2.61, 2.62, 2.62, 2.62]}, "guest_Voronoi_volume_A3": 12.6, "largest_move_of_the_host_A": 0.09, "guest_Bader_charge_e": -0.61}}], "at_the_interface": [{"form": "in place of Cu, 0.6 Å from the plane (the roomiest site)", "such_places_per_nm2": 13.55, "r²SCAN": {"site_without_the_guest": {"neighbours": "9 Cu at a mean 2.54 Å and 3 Ta at a mean 2.93 Å", "Voronoi_volume_A3": 12.6}, "guest_off_that_site_A": 0.77, "guest_to_neighbours_A": {"Cu": [2.23, 2.59, 2.66], "Ta": [2.34, 2.51, 2.52]}, "guest_Voronoi_volume_A3": 14.0, "largest_move_of_the_host_A": 0.25, "guest_Bader_charge_e": -0.79, "segregation_energy_eV": -0.53}}, {"form": "in place of Cu, 1.1 Å from the plane", "such_places_per_nm2": 4.52, "r²SCAN": {"site_without_the_guest": {"neighbours": "9 Cu at a mean 2.54 Å and 3 Ta at a mean 2.82 Å", "Voronoi_volume_A3": 12.3}, "guest_off_that_site_A": 0.44, "guest_to_neighbours_A": {"Cu": [2.51, 2.52, 2.52, 2.79, 2.79, 2.8, 3.03, 3.04, 3.04], "Ta": [2.51, 2.51, 2.51]}, "guest_Voronoi_volume_A3": 13.5, "largest_move_of_the_host_A": 0.14, "guest_Bader_charge_e": -0.83, "segregation_energy_eV": -0.24}}, {"form": "in place of Cu, 3.2 Å from the plane", "such_places_per_nm2": 13.55, "r²SCAN": {"site_without_the_guest": {"neighbours": "12 Cu at a mean 2.53 Å", "Voronoi_volume_A3": 11.5}, "guest_off_that_site_A": 0.36, "guest_to_neighbours_A": {"Cu": [2.41, 2.44, 2.51, 2.52, 2.56, 2.56, 2.68, 2.72, 2.73, 2.8, 2.81, 2.92]}, "guest_Voronoi_volume_A3": 12.7, "largest_move_of_the_host_A": 0.31, "guest_Bader_charge_e": -0.61, "segregation_energy_eV": -0.13}}, {"form": "in place of Cu, 3.2 Å from the plane (the tightest site)", "such_places_per_nm2": 4.52, "r²SCAN": {"site_without_the_guest": {"neighbours": "12 Cu at a mean 2.53 Å", "Voronoi_volume_A3": 11.5}, "guest_to_neighbours_A": {"Cu": [2.48, 2.55, 2.55, 2.58, 2.6, 2.61, 2.65, 2.65, 2.66, 2.66, 2.7, 2.73]}, "guest_Voronoi_volume_A3": 12.6, "largest_move_of_the_host_A": 0.13, "guest_Bader_charge_e": -0.61, "segregation_energy_eV": 0.13}}, {"form": "interstitial, 0.7 Å from the plane", "such_places_per_nm2": 4.52, "r²SCAN": {"nearest_site_of_the_clean_cell_A": 1.3, "guest_to_neighbours_A": {"Cu": [2.24, 2.41, 2.41, 2.43, 2.59, 2.63], "Ta": [2.45, 2.58, 2.71]}, "guest_Voronoi_volume_A3": 12.2, "largest_move_of_the_host_A": 1.17, "guest_Bader_charge_e": -0.8, "segregation_energy_eV": 0.6}}, {"form": "near a site of Cu, whose atom it has pushed into a hole, 0.5 Å from the plane", "such_places_per_nm2": 13.55, "r²SCAN": {"site_without_the_guest": {"neighbours": "9 Cu at a mean 2.54 Å and 3 Ta at a mean 2.93 Å", "Voronoi_volume_A3": 12.6}, "guest_off_that_site_A": 0.93, "guest_to_neighbours_A": {"Cu": [2.31, 2.36, 2.49, 2.68], "Ta": [2.38, 2.41, 2.47], "N": [3.12]}, "guest_Voronoi_volume_A3": 12.8, "largest_move_of_the_host_but_for_the_pushed_atom_A": 0.94, "guest_Bader_charge_e": -0.82, "segregation_energy_eV": 0.63}}], "lowest_form": {"segregation_energy_eV": {"r²SCAN": -0.53, "PBEsol": -0.51, "RPBE": -0.54}, "agreement": "The methods agree on the sign. In r²SCAN, PBEsol and RPBE the interface binds the guest. They span 0.03 eV, or 6% of the largest.", "second_code": "On the same structures and the relaxations' k-points, VASP's r²SCAN differs from our DFT code's by +0.002 eV, or 0.4% of the value."}, "cohesion": {"method": "The cell is parted between its two materials by 13 Å of vacuum, with a dipole correction, and relaxed. The change in the work of separation is the guest's energy on the faces less that in its lowest form at the interface (Rice and Wang's measure), so a positive one strengthens it and a negative one embrittles it. This is ideal brittle parting, with no plasticity, and it matters only as far as the guest gathers there. r²SCAN relaxed 5 of the potential's forms on the faces. The two materials stay joined at the cell's second interface.", "lab_check": "This sort missed its lab check, of the sign of a guest's effect on adhesion. With the guest in the lowest form that counted on either face, r²SCAN (in some cases r²SCAN+rVV10) had the right sign in 12 of 13 cases where it lowers a measured adhesion, and in 6 of 11 where it raises one (3 of 11 before we found values on oxides' faces unsound, and stopped counting them). With the guest kept on the wire's face those were 9 of 13 and 9 of 11. Most of the measurements are loose, and a bare face can be far more reactive than a real one.", "doubts": ["Some of these results are doubtful; see the notes after them."], "with_the_guest_on_the_face_of_the_wire": {"form": "added, 1.9 Å beyond the outermost plane of the face of Cu", "r²SCAN": {"guest_to_neighbours_A": {"Cu": [2.36, 2.36, 2.37]}, "largest_move_of_the_host_A": 0.1, "guest_Bader_charge_e": -0.55, "change_in_work_function_eV": 0.1, "segregation_energy_eV": -3.82}, "change_in_work_of_separation_eV_per_guest": {"r²SCAN": -3.29, "PBEsol": -3.08, "RPBE": -2.89}, "at_this_coverage": {"r²SCAN": {"J_m2": -0.79, "percent_of_the_clean_work": -20.6}}, "agreement": "The methods agree on the sign. In r²SCAN, PBEsol and RPBE it lowers the work of this parting, which isn't the easiest. They span 0.40 eV, or 12% of the largest."}, "with_the_guest_on_the_face_of_the_other_material": {"form": "added, 1.8 Å beyond the outermost plane of the face of TaN", "r²SCAN": {"guest_to_neighbours_A": {"Ta": [2.53, 2.53, 2.53], "N": [3.27]}, "largest_move_of_the_host_A": 0.06, "guest_Bader_charge_e": -0.7, "change_in_work_function_eV": -0.34, "segregation_energy_eV": -5.45}, "change_in_work_of_separation_eV_per_guest": {"r²SCAN": -4.93, "PBEsol": -4.71, "RPBE": -4.53}, "at_this_coverage": {"r²SCAN": {"J_m2": -1.19, "percent_of_the_clean_work": -30.8}}, "agreement": "The methods agree on the sign. In r²SCAN, PBEsol and RPBE it lowers the work of separation of the interface. They span 0.40 eV, or 8% of the largest."}, "notes_on_the_results": {"doubts": ["In r²SCAN, on the faces, the cell without the guest is magnetic, which may be an artefact.", "The clean Cu parts more easily within itself, so this isn't where the joint would break, and its own atoms may also gain by staying on the other face."]}}, "structure": {"about": "The lowest form at the interface, relaxed in r²SCAN, in Å, from the guest outwards. The interface is normal to z.", "cell": [[7.585, 4.379, 0.0], [-7.585, 4.379, 0.0], [0.0, 0.0, 25.724]], "atoms": "Cl 0.00 0.00 0.00; Cu 1.10 1.81 -0.69; Ta -0.78 -1.35 1.75; Ta 1.82 0.20 1.72; Ta -0.74 1.68 1.72; Cu -1.82 1.72 -0.65; Cu 2.48 -0.72 -0.62; Cu 1.00 0.17 -2.75; Cu -2.82 -0.70 -0.66; Cu 0.83 -2.83 -0.66; Cu -1.58 0.18 -2.73; N 0.10 0.18 3.17; Cu -1.55 -2.71 -0.59; Cu -0.31 -1.99 -2.73; Cu -0.32 2.33 -2.74; Ta 1.82 -2.75 1.70; Ta -3.29 0.20 1.71; Cu -0.25 3.70 -0.64; Cu 3.40 1.61 -0.68; Ta 1.78 3.09 1.71; Cu 2.20 -2.04 -2.69; N 0.11 -2.74 3.18; N -2.43 -1.28 3.18; Cu 2.23 2.39 -2.77; N 2.63 -1.27 3.17; N -2.42 1.65 3.17; Cu -2.82 -2.04 -2.73; Cu 3.50 0.17 -2.73; N 2.64 1.64 3.17; N 0.10 3.11 3.17; Cu -4.13 1.56 -0.58; Cu -2.86 2.40 -2.72; Ta 4.30 -1.30 1.69; Ta -0.74 -1.28 4.61; Cu -0.30 0.90 -4.78; Cu -4.05 0.18 -2.73; Cu 4.89 -0.37 -0.61; Ta 1.79 0.18 4.60; Ta -0.74 1.64 4.60; Ta 4.34 1.65 1.69; Cu 0.96 -1.29 -4.78; Cu -1.57 -1.28 -4.78; Cu -5.29 -0.45 -0.64; Cu 2.24 0.91 -4.80; Ta 1.79 -2.74 4.60; Cu -2.83 0.92 -4.79; Ta -3.27 0.18 4.60; Cu 0.95 3.10 -4.80; Ta 1.79 3.10 4.60; N -4.96 0.18 3.17; Cu -1.57 3.10 -4.78; Cu -0.30 -3.47 -4.79; N 0.10 0.18 6.04; N 5.16 0.18 3.16; Cu 3.48 -1.29 -4.78; Cu -4.09 -1.28 -4.79; Ta 4.32 -1.28 4.60; Ta 4.32 1.64 4.60; N -2.43 -1.28 6.05; N 0.11 -2.74 6.05; Cu 6.06 0.19 -2.71; N 2.63 -1.28 6.04; N -2.42 1.64 6.04; N 0.10 3.10 6.04; N 2.63 1.64 6.04; Cu 4.76 0.90 -4.79; Cu -0.31 -0.55 -6.84; Ta 6.84 0.21 1.70; Cu 0.96 1.64 -6.84; Cu -6.62 0.16 -2.73; Cu -1.57 1.64 -6.84; Cu 2.22 -0.55 -6.84; Cu -5.35 0.90 -4.77; Cu -2.83 -0.55 -6.84; Cu 0.96 -2.74 -6.84; Cu -1.57 -2.74 -6.84; Ta -0.74 -1.28 7.49; Ta -0.74 1.64 7.49; Ta 1.79 0.18 7.49; N -4.95 0.18 6.04; Cu -0.31 3.83 -6.85; Cu 3.49 1.64 -6.85; N 5.16 0.18 6.04; Cu -4.10 1.63 -6.85; Ta -3.27 0.18 7.49; Ta 1.79 -2.74 7.49; Ta 6.84 0.18 4.60; Ta 1.79 3.10 7.49; Cu 4.74 -0.56 -6.84; Cu -5.36 -0.55 -6.85; Ta 4.32 -1.28 7.49; Ta 4.32 1.64 7.49; N 0.10 0.18 8.91; Cu 0.95 0.18 -8.90; Cu -1.57 0.18 -8.90; Cu -0.30 -2.02 -8.90; Cu -0.31 2.38 -8.90; N -2.43 -1.27 8.91; N 0.11 -2.74 8.91; N -2.42 1.64 8.91; N 2.63 -1.27 8.91; Cu 2.22 -2.00 -8.90; N 0.10 3.11 8.91; N 2.64 1.64 8.91; Cu 2.22 2.36 -8.90; Cu -2.83 -2.00 -8.90; Cu 3.48 0.18 -8.91; Cu -2.83 2.36 -8.90; Cu -4.11 0.18 -8.90; Ta 6.85 0.18 7.49; N -4.95 0.18 8.91; N 5.16 0.18 8.91; Ta -0.75 -1.30 10.38; Ta -0.71 1.64 10.38; Ta 1.78 0.20 10.38; Cu 6.00 0.18 -8.90; Ta 1.82 -2.74 10.38; Ta -3.28 0.20 10.38; Ta 1.78 3.08 10.38; Cu -0.33 0.95 -10.96; Cu 0.95 -1.28 -10.97; Cu -6.63 0.18 -8.90; Cu -1.54 -1.29 -10.96; Cu 2.19 0.88 -10.96; Ta 4.31 -1.30 10.38; Cu -2.86 0.88 -10.96; Ta 4.34 1.64 10.38; Cu 0.99 3.09 -10.96; Cu -1.58 3.10 -10.96; Cu -0.34 -3.50 -10.96; Cu 3.52 -1.29 -10.96; Cu -4.10 -1.28 -10.97; Cu 4.73 0.95 -10.96; Cu -5.38 0.95 -10.96; Ta 6.83 0.20 10.38; Cu -0.23 -0.40 12.70; Cu 0.95 1.64 12.66; Cu 2.30 -0.70 12.70; Cu -1.75 1.64 12.70; Cu 0.78 -2.74 12.70; Cu -2.76 -0.70 12.70; Cu -1.58 -2.74 12.66; Cu -0.23 3.68 12.70; Cu 3.30 1.64 12.70; Cu -4.11 1.64 12.66; Cu 4.83 -0.40 12.70; Cu -5.28 -0.40 12.70"}, "run_times": ["relaxations with the learned potential PET-MAD, which propose the guest's sites, 3 runs (108 to 147 atoms): 149 to 359 s each on 16 vCPUs (AMD EPYC, Intel Xeon).", "r²SCAN relaxation in our DFT code, 4 runs (108 to 109 atoms): 95 to 418 s each on 8 vCPUs (AMD EPYC, Intel Xeon).", "r²SCAN single point, with a search for lower electronic states, in our DFT code, 12 runs (108 to 148 atoms): 36 to 222 s each on one H200.", "PBEsol stresses of the perfect crystal, for its lattice, in our DFT code (1 atoms): 4 s on 16 vCPUs (AMD EPYC).", "PBEsol single point, with a search for lower electronic states, in our DFT code, 6 runs (108 to 148 atoms): 22 to 85 s each on one H200.", "RPBE stresses of the perfect crystal, for its lattice, in our DFT code (1 atoms): 5 s on 16 vCPUs (AMD EPYC).", "RPBE single point, with a search for lower electronic states, in our DFT code, 5 runs (108 to 148 atoms): 23 to 93 s each on one H200.", "RPBE single point, with a search for lower electronic states, in our DFT code (108 atoms): 30 s on one H100.", "r²SCAN relaxation in our DFT code, in which at least one calculation stopped for want of memory, 10 runs: 510 to 2,573 s each on 8 vCPUs (AMD EPYC, Intel Xeon).", "r²SCAN relaxation in our DFT code, 10 runs (147 to 148 atoms): 336 to 1,111 s each on 16 vCPUs (AMD EPYC, Intel Xeon).", "r²SCAN relaxation in our DFT code, 7 runs (147 to 148 atoms): 17 to 31 s each on one H200.", "PBEsol single point, with a search for lower electronic states, in our DFT code, 2 runs (147 to 148 atoms): 542 to 1,117 s each on 16 vCPUs (AMD EPYC).", "RPBE single point, with a search for lower electronic states, in our DFT code, 2 runs (147 to 148 atoms): 888 to 1,928 s each on 16 vCPUs (AMD EPYC).", "r²SCAN single point, with a search for lower electronic states, in our DFT code, in which at least one calculation stopped for want of memory (147 atoms): 4,611 s on 16 vCPUs (AMD EPYC).", "r²SCAN single point, with a search for lower electronic states, in our DFT code (148 atoms): 6,286 s on 32 vCPUs (Intel Xeon)."]}